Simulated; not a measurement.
{"formula": "CaCoNpO6", "space_group": "P-31c", "property": "spin–orbit splittings at the band edges", "method": {"name": "r²SCAN with spin–orbit coupling", "program": "dft", "known_error": "In our tests on 11 semiconductors with no atom heavier than tellurium, r²SCAN's split-off energies were typically 5% under the measured ones (in Carrier and Wei, arXiv:cond-mat/0403409), while its gaps are usually too narrow, and its spin splittings have had only one test against measurement (Sakano et al., arXiv:1205.3005)."}, "notes": ["The bands, and so the gap, were made self-consistent with spin–orbit coupling, with no atom moved.", "The crystal has an inversion, which with time reversal keeps every level twofold, so no band's spins are split.", "The remaining notes are on the crystal's structure and ground state.", "In a compound of low-spin Fe, Co or Ni without moments, the gap in r²SCAN+U can be too wide as well as too narrow.", "With spin–orbit coupling a gap in r²SCAN+U is usually too narrow, so it needn't be nearer the real one than the gap without."], "values": {"r²SCAN_gap_without_the_coupling_eV": 0.42, "r²SCAN_gap_with_the_coupling_eV": 0.27, "valence_top_at": "Γ", "conduction_bottom_at": "Γ", "valence_spin_splitting_meV": 0, "valence_spin_splitting_coefficient_α_eV_Å": 0, "conduction_spin_splitting_meV": 0, "conduction_spin_splitting_coefficient_α_eV_Å": 0}, "structure": {"cell": {"a": 5.131, "c": 10.154}, "sites": [["Ca", "2b", 0, 0, 0], ["Co", "2c", "1/3", "2/3", 0.25], ["Np", "2d", "2/3", "1/3", 0.25], ["O", "12i", 0.0151, 0.3684, 0.1445]], "relaxed_in": "r²SCAN+U (U = 2.3 eV on Co)", "starting_structure": "a calculated one from the Alexandria database"}, "ground_state": {"method": "r²SCAN+U", "program": "dft", "energy_above_hull_meV_per_atom": 83, "magnetic_order": "none"}, "notes_on_the_results": {"notes": ["Without the coupling, neither edge is a threefold level that lies clear of the other bands, so no split-off energy is given."]}, "run_times": {"this_property": ["r²SCAN single point, 2 runs (18 atoms): 14 s (48 k-points) and 30 s (256 k-points) on 4 vCPUs (AMD EPYC).", "r²SCAN single point with band energies (18 atoms, 108 k-points, bands at 72 k-points): 8 s on 16 vCPUs (AMD EPYC).", "r²SCAN single point with band energies (18 atoms, 108 k-points, bands at 3 k-points): 17 s on 4 vCPUs (AMD EPYC).", "r²SCAN+SOC single point with band energies (18 atoms, 75 k-points, with a search for the band edges over many further k-points): 1.7 min on 16 vCPUs (AMD EPYC).", "Together these used 34 vCPU-minutes."]}}